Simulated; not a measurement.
{"formula": "GaAl3Sb4", "space_group": "P-43m", "property": "a calculation that gave no result", "of": {"calculation": "a search for hops corrected by DFT", "settings": {"ion": "Sb", "by": "interstitial", "charge": 0, "directions": 1}}, "method": {"name": "a search for hops corrected by DFT, for the crystal as relaxed in r²SCAN+rVV10", "program": "UPET 0.3.1, and the DFT code"}, "notes": ["The remaining notes are on the crystal's structure and ground state.", "Without spin–orbit coupling, a narrow gap in r²SCAN+rVV10 of a compound of Sb, Te, Hg or Tl can be too wide as well as too narrow.", "With spin–orbit coupling a gap in r²SCAN+rVV10 is usually too narrow, so it needn't be nearer the real one than the gap without."], "caution": "Some of these results are doubtful; see the notes after them.", "structure": {"cell": {"a": 6.146}, "sites": [["Ga", "1a", 0, 0, 0], ["Al", "3c", 0, 0.5, 0.5], ["Sb", "4e", 0.2494, 0.2494, 0.2494]], "relaxed_in": "r²SCAN+rVV10", "starting_structure": "an ordered model of a disordered alloy, made by putting other elements into a structure from the Materials Project or the Crystallography Open Database and relaxing it with the learned potential PET-OMat"}, "ground_state": {"method": "r²SCAN+rVV10", "program": "dft", "energy_above_hull_meV_per_atom": 2, "magnetic_order": "none"}, "notes_on_the_results": {"notes": ["No barrier is given for interstitial Sb in a neutral cell, since DFT didn't settle the saddle in 10 steps from the learned potential's structure. The search ran in the learned potential PET-MAD, in a supercell of 64 atoms that repeats every 12.3 Å, with the crystal's lattice held. The supercell is neutral, but its interstitial may pass charge to the crystal's bands, and a real one may be charged. As the potential relaxes it in this supercell, without DFT, the interstitial can rest in several forms. Form A is a pair of Sb atoms 2.77 Å apart that share one Sb site. Form B, which is 0.22 eV higher, is at (0.25, 0.25, 0.75), with 3 Al at 2.81 Å and 1 Ga at 2.87 Å. Form C, which is 0.29 eV higher, is at (0.50, 0.50, 0.50), with 4 Sb at 2.91 Å and 6 Al at 3.09 Å. Form D, which is 0.33 eV higher, is a pair of Sb atoms 2.74 Å apart that share one Sb site. In r²SCAN+rVV10, form A is the lowest, and form D is 0.31 eV higher, form B is 0.92 eV higher and form C is 1.12 eV higher. Energies are counted from the interstitial's lowest form, and the potential's values, in the same supercell, are in brackets. Those, and the lengths of the hops, come from structures that the potential relaxed and DFT didn't. The interstitial's hops calculated in r²SCAN+rVV10 are one from form A to form B, in which 2 atoms move together, by 2.37 and 1.51 Å, with its saddle at 0.14 eV (0.38); one from form A to form B, in which 2 atoms move together, by 2.40 and 1.50 Å, at 0.23 eV (0.45); one from form A to form B, in which 2 atoms move together, by 2.84 and 1.50 Å, at 0.23 eV (0.44); one from form A to form D, of 2.22 Å along ⟨110⟩, at 0.38 eV (0.57); one from form A to form D, in which 3 atoms move together, by 1.91, 1.51 and 1.47 Å, at 0.39 eV (0.58); one from form A to form A, in which 3 atoms move together, by 1.55, 1.51 and 1.51 Å, at 0.46 eV (0.46); one from form A to form C, in which 2 atoms move together, by 1.50 and 1.23 Å, at 2.57 eV (0.49). DFT's steps broke off before they had settled the saddle at 2.57 eV, so that energy is only the last step's, and is no result. For the lowest interstitial, DFT's energy is that of a structure which the potential relaxed and DFT didn't. The potential's own energies, on structures that it relaxed and DFT didn't, give 0.44 eV in this supercell. DFT has no energy for the saddle that limits the path, and each figure that it has comes from a run that broke down, so it is no result. For such a defect a potential can be much farther from DFT than for a simple ion in a salt. In the supercell the potential has 0.44 eV for the saddle that limits its own easiest path, and on the same structures, with no atom moved, a second potential, PET-OMat, has 0.25 eV.", "In hindsight, the atoms don't move in step in the hop whose moves are 1.91, 1.51 and 1.47 Å, though they're said to move together. At the top of its path, at least one of them has under a third of the fastest one's pace, for the length of its move."]}, "run_times": {"this_calculation": ["The learned potential PET-MAD, relaxations and nudged elastic bands for an interstitial's hops (65 atoms, at least 18 paths, minima and saddles relaxed again with 257 atoms): 32 min on 16 vCPUs (AMD EPYC).", "The learned potential PET-MAD, finite-difference Hessian to precondition DFT's steps, 11 runs (65 atoms): 36 to 59 s each on 4 vCPUs, summing to 7.6 min.", "r²SCAN+rVV10 single point, 30 runs (65 atoms, 4 k-points, spin-polarised): 17 to 62 s each on 16 vCPUs, summing to 17 min.", "Together these used 14 vCPU-hours."]}}